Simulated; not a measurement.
{"formula": "C6H13O3P", "space_group": "P2_1/m", "property": "refractive index and optical absorption", "method": {"name": "r²SCAN+rVV10 by independent particles, moved to HSE06's gap, without excitons, local fields, phonons or spin–orbit coupling", "program": "dft", "known_error": "In our tests on three crystals of molecules or rare-gas atoms the refractive index was 6 to 9% too high, partly because their relaxed cells are denser than the measured ones."}, "notes": ["The onsets rest on HSE06's gap, which is too narrow in such crystals, and leave out excitons, which lower a real edge and so take back much of that error, or reverse it. In our two tests, that gap lay 0.3 and 0.4 eV above the measured edge of absorption.", "The remaining notes are on the crystal's structure and ground state.", "In a crystal of molecules, the gap in r²SCAN+rVV10 was typically 35 to 45% narrower than by G₀W₀ in our tests."], "caution": "The crystal's structure or ground state is in some doubt; see the notes after the results.", "structure": {"cell": {"a": 6.382, "b": 6.78, "c": 8.949, "beta": 104.03}, "sites": [["C", "2e", 0.2182, 0.25, 0.165], ["C", "2e", 0.2643, 0.25, 0.5008], ["C", "4f", 0.1979, 0.0647, 0.4041], ["C", "4f", 0.2884, 0.0632, 0.2611], ["H", "2e", 0.0415, 0.25, 0.1242], ["H", "2e", 0.1929, 0.25, 0.6002], ["H", "2e", 0.4401, 0.25, 0.5469], ["H", "4f", 0.0215, 0.0567, 0.3673], ["H", "4f", 0.2335, 0.5686, 0.1922], ["H", "4f", 0.2508, 0.5678, 0.4729], ["H", "4f", 0.3045, 0.5574, 0.9201], ["H", "4f", 0.4654, 0.0574, 0.2953], ["P", "2e", 0.3188, 0.25, -0.005], ["O", "2e", 0.564, 0.25, 0.0366], ["O", "4f", 0.2218, 0.0702, 0.8931]], "relaxed_in": "r²SCAN+rVV10", "starting_structure": "a measured one from the Crystallography Open Database"}, "values": {"refractive_index_at_long_wavelengths": 1.58, "electronic_permittivity": 2.51, "refractive_index_at_589_nm": 1.6, "refractive_index_at_589_nm_by_polarisation": {"at 23° from c": 1.58, "at 37° from a": 1.6, "along b": 1.6}, "birefringence_at_long_wavelengths": 0.023, "birefringence_at_589_nm": 0.023, "abbe_number": 73, "onset_of_direct_absorption_at_1_per_μm_eV": 7.96, "onset_above_band_gap_eV": 0.56, "onset_of_direct_absorption_at_10_per_μm_eV": 8.67, "direct_absorption_at_589_nm_per_μm": 0, "efficiency_of_an_ideal_solar_cell_0.5_μm_thick_by_direct_absorption_percent": 0.0}, "ground_state": {"method": "r²SCAN+rVV10", "program": "dft", "energy_above_hull_meV_per_atom": 32, "magnetic_order": "none"}, "notes_on_the_results": {"notes": ["Every transition is moved up by 1.10 eV, which makes the least direct gap 7.59 eV, as in HSE06. The band gap in HSE06 is 7.40 eV, and without phonons nothing is absorbed between the two.", "The transition across r²SCAN+rVV10's least direct gap, at Γ, is forbidden or nearly so: its Kane energy 2|p|²/m is under 0.01 eV. The first transition at that point whose mean Kane energy is 1 eV or more lies 1.30 eV higher.", "Direct absorption that is under 1 per μm, but can still matter in a thick piece, begins at the least direct gap of 7.59 eV.", "Some polarisation reaches 1 per μm at 7.83 eV, and at 8.09 eV all of them do, a spread of 0.26 eV. The first polarisation lies at 37° from c and the last nearly perpendicular to the bc plane, 63° apart.", "Up to 15 eV, the mean ε₂, smoothed by 0.1 eV, has a peak of 3.8 at 13.4 eV.", "The remaining notes are on the crystal's structure and ground state.", "Its volume ends 7% smaller and its cell's a ends 6% shorter than in the measured structure from which it began. The calculation leaves out thermal and zero-point expansion."]}, "run_times": {"this_property": ["HSE06 single point with band energies (46 atoms, 18 k-points, bands at 7 k-points): 16 s on 16 vCPUs (AMD EPYC).", "r²SCAN+rVV10 single point with independent-particle optics (46 atoms, 48 k-points, 24-point k-mesh for the optics, 165 bands, k·p interpolation between the k-points): 30 s on 16 vCPUs (AMD EPYC).", "r²SCAN+rVV10 single point with independent-particle optics (46 atoms, 48 k-points, 1 k-point for the optics, 75 empty bands): 21 s on 16 vCPUs (AMD EPYC).", "Together these used 18 vCPU-minutes."]}}